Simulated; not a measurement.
{"formula": "Y2RhSbO7", "space_group": "Imma", "property": "spin–orbit splittings at the band edges", "method": {"name": "r²SCAN with spin–orbit coupling", "program": "dft", "known_error": "In our tests on 11 semiconductors with no atom heavier than tellurium, r²SCAN's split-off energies were typically 5% under the measured ones (in Carrier and Wei, arXiv:cond-mat/0403409), while its gaps are usually too narrow, and its spin splittings have had only one test against measurement (Sakano et al., arXiv:1205.3005)."}, "notes": ["The bands, and so the gap, were made self-consistent with spin–orbit coupling, with no atom moved.", "The crystal has an inversion, which with time reversal keeps every level twofold, so no band's spins are split.", "Coordinates of k are in the reciprocal axes of the conventional cell.", "The remaining notes are on the crystal's structure and ground state.", "In our tests on compounds of Rh, Ir, Pd, Pt or Au with oxygen or a halogen, the gap in r²SCAN was typically 30 to 50% narrower than HSE06's, which may itself be too wide."], "values": {"r²SCAN_gap_without_the_coupling_eV": 1.36, "r²SCAN_gap_with_the_coupling_eV": 1.36, "valence_top_at": "zone-boundary point k = (0, 0, 1)", "conduction_bottom_at": "Γ", "valence_spin_splitting_meV": 0, "valence_spin_splitting_coefficient_α_eV_Å": 0, "conduction_spin_splitting_meV": 0, "conduction_spin_splitting_coefficient_α_eV_Å": 0}, "structure": {"cell": {"a": 7.197, "b": 7.319, "c": 10.195}, "sites": [["Y", "4a", 0, 0, 0], ["Y", "4c", 0.25, 0.25, 0.25], ["Rh", "4d", 0.25, 0.25, 0.75], ["Sb", "4b", 0, 0, 0.5], ["O", "4e", 0, 0.25, 0.1286], ["O", "4e", 0, 0.25, 0.4232], ["O", "4e", 0, 0.25, 0.8486], ["O", "16j", 0.2056, 0.0332, 0.6261]], "relaxed_in": "r²SCAN", "starting_structure": "a guess, made by putting other elements into another crystal's structure, and relaxing or resizing it with learned potentials"}, "ground_state": {"method": "r²SCAN", "program": "dft", "energy_above_hull_meV_per_atom": 0, "magnetic_order": "none"}, "notes_on_the_results": {"notes": ["Without the coupling, neither edge is a threefold level that lies clear of the other bands, so no split-off energy is given."]}, "run_times": {"this_property": ["r²SCAN+SOC single point with band energies (22 atoms, 48 k-points, with a search for the band edges over many further k-points): 27 s on 16 vCPUs (AMD EPYC)."]}}